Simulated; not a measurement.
{"formula": "SrS3O9", "space_group": "P2_1", "property": "second-order optical susceptibility", "method": {"name": "r²SCAN perturbation theory to third order, for the electrons at low frequency with the ions held", "program": "The DFT code, with our own scripts for the figures over directions", "known_error": "In our tests on 17 crystals with gaps over 1.5 eV in r²SCAN, a main entry was typically 15% from the one measured with infrared light and at worst 3 times it, in NaNO₂, and small entries were far rougher."}, "notes": ["The response has local fields but no excitons, and keeps r²SCAN's own gap, which is about 3.8 eV on its k-mesh, though a mesh can miss the band edges.", "d is half of χ⁽²⁾, in Voigt's notation with x along a, y along b and z normal to both. Symmetry, and Kleinman's at low frequency, gives the entries that aren't listed, and all change sign in the inverted crystal.", "A powder's d is Kurtz and Perry's root mean square over orientations, which ignores phase matching. The largest d is a size, without its sign.", "Miller's ratio is the powder's d over the cube of the mean linear susceptibility.", "The remaining notes are on the crystal's structure and ground state.", "The gap in r²SCAN is typically 20 to 30% too narrow, by our tests."], "caution": "Some of these results are doubtful; see the notes after them.", "structure": {"cell": {"a": 7.148, "b": 7.63, "c": 8.639, "beta": 125.76}, "sites": [["Sr", "2a", 0.072, 0, 0.3409], ["S", "2a", 0.055, 1.0012, 0.7429], ["S", "2a", 0.3063, 0.3975, 0.2221], ["S", "2a", 0.4626, 0.8457, 0.178], ["O", "2a", 0.0729, 0.8232, 0.6951], ["O", "2a", 0.2013, 0.5246, 0.3095], ["O", "2a", 0.1754, 0.4395, 1.0213], ["O", "2a", 0.0475, 0.1339, 0.6187], ["O", "2a", 0.2781, 0.2213, 0.2657], ["O", "2a", 0.2167, 1.0451, 0.9436], ["O", "2a", 0.3544, 0.854, 0.2761], ["O", "2a", 0.335, 0.4553, 0.7405], ["O", "2a", 0.5417, 0.46, 0.332]], "relaxed_in": "r²SCAN", "starting_structure": "a calculated one from the Alexandria database"}, "values": {"powder_d_pm_per_V": 1.37, "largest_d_with_pump_and_harmonic_polarised_alike_pm_per_V": 2.25, "light_polarised_for_that_d": "at θ = 33° from z and φ = 73° from x", "d_pm_per_V": {"d23": 2.06, "d22": -1.36, "d14": 0.42, "d16": -0.1}, "refractive_indices_for_light_polarised": {"along b": 1.542, "at θ = 39° from z and φ = 180° from x": 1.582, "at θ = 51° from z and φ = 0° from x": 1.61}, "miller_ratio_pm_per_V": 0.415}, "ground_state": {"method": "r²SCAN", "program": "dft", "energy_above_hull_meV_per_atom": 21, "magnetic_order": "none"}, "notes_on_the_results": {"notes": ["A polar vibration, at 21 cm⁻¹, is too near zero to tell whether the crystal would distort.", "The remaining notes are on the crystal's structure and ground state.", "The crystal's relaxation moved far from the starting structure."]}, "run_times": {"this_property": ["r²SCAN DFPT Raman tensors and χ⁽²⁾ with their ground state (26 atoms, 18 k-points, 3×3×3 k-mesh for the density and further k-points of its own for the field's response): 1.9 min on 16 vCPUs (Intel Xeon)."]}}